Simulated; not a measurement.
{"formula": "Cu3Au", "space_group": "Pm-3m", "property": "dilute substitutional solute", "of": {"solute": "Zr"}, "method": {"name": "r²SCAN supercell, relaxed in a fixed cell and corrected for its strain", "program": "dft", "known_error": "In pure non-magnetic metals, plain r²SCAN missed 22 measured heats of solution by 0.13 eV on average and up to 0.5, 32 changes of volume by 0.6 Å³ and up to 3.8, with transition metals' the worst, and 18 bindings with a vacancy by 0.07 eV and up to 0.2, and all three heats at saturation were 0.3 to 0.7 eV too high; no compound was checked."}, "notes": ["One atom of Zr took the place of one of Cu or Au in a supercell of 64 atoms that repeats every 10.6 Å, and the atoms were relaxed in the fixed cell. Each of two unlike sites was calculated.", "The values leave out spin–orbit coupling."], "values": {"replaces": "Cu", "heat_of_solution_from_its_element_eV": 0.1, "chemical_potential_of_the_replaced_atom_for_that_heat_from_its_element_eV": -0.03, "heat_of_solution_at_saturation_eV": 1.83, "change_of_volume_Å3_per_solute_atom": 11.9}, "structure": {"cell": {"a": 3.734}, "sites": [["Cu", "3c", 0, 0.5, 0.5], ["Au", "1a", 0, 0, 0]], "relaxed_in": "r²SCAN", "starting_structure": "a measured one from the Crystallography Open Database"}, "ground_state": {"method": "r²SCAN", "program": "dft", "energy_above_hull_meV_per_atom": 0, "magnetic_order": "none"}, "notes_on_the_results": {"notes": ["Its heat of solution on Cu is 0.10 eV, counted from ω-Zr (space group P6/mmm, lower in r²SCAN than its usual form). That is for the growth of the host that favours the solute most, with a chemical potential, counted from the element at 0 K, of −0.03 eV for Cu, in equilibrium with solid CuAu from the Materials Project. The heat would be 0.40 eV on Au, in the growth that favours each. So those differences needn't be site preferences. The Zr prefers the site of Cu to that of Au by 0.38 eV where the host is grown poorest in Cu, and the site of Cu to that of Au by 0.27 eV where it is poorest in Au. At saturation the heat on Cu is 1.83 eV, with chemical potentials, counted from the elements at 0 K, of −1.70 eV for Zr and 0.00 eV for Cu, in equilibrium with elemental Cu and solid ZrAu₃ from the Materials Project. The higher the heat at saturation, the less dissolves.", "With the Zr on Cu, relaxing moves the nearest atoms: 8 Cu by 0.08 Å outwards; 4 Au by 0.07 Å outwards. The Zr stays on the site, and as nearest neighbours has 4 Au at 2.71 Å and 8 Cu at 2.72 Å. By the cell's stress and the host's bulk modulus, each atom of Zr would swell the crystal by 11.9 Å³, or 91% of a mean atom's volume. For the fixed cell's strain, 0.06 eV has been taken off its energy there. For a large misfit, larger cells changed the heats by up to 0.2 eV in our three tests, and may change them by more. The Zr has next to no moment.", "On Au the Zr would change the volume by +5.3 Å³, and has 12 Cu at 2.67 Å.", "No site between the atoms was calculated. Each cell was relaxed again after the Zr had been pushed 0.3 Å off its place, so that no symmetry could hold it. That gained no more than 0.02 eV. A lower form may still have been missed. Zero-point motion and the entropy of vibrations are left out."]}, "run_times": {"this_property": ["Choice of a supercell: 2 s on 16 vCPUs (Intel Xeon).", "r²SCAN single point, 3 runs (4 atoms, 3,456 k-points): 9 s each on 4 vCPUs (AMD EPYC), summing to 27 s.", "r²SCAN single point, 4 runs (64 atoms): from 26 s (3×3×3 k-mesh, spin-polarised) to 98 s (6×6×6 k-mesh) on 16 vCPUs (AMD EPYC), summing to 4.2 min.", "r²SCAN relaxation in a fixed cell, 6 runs (64 atoms, 3×3×3 k-mesh): from 17 s to 2.3 min (both of those: 4 steps) on 16 vCPUs (AMD EPYC), summing to 6.2 min.", "Together these used 2.8 vCPU-hours.", "Its runs, timed or not, include those on the perfect crystal, but not any shared ones behind its elements' energies and its competing phases."]}}